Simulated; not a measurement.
{"formula": "GeV4S8", "space_group": "I-4m2", "property": "Bader charges", "method": {"name": "r²SCAN, with Bader's analysis of the density", "program": "our DFT code", "known_error": "In our tests on over 100 crystals, our DFT code's and VASP's mean charges of an element differed by 0.01 e in the median, and by about 0.3 e at most, in perchlorates, where our DFT code's match a calculation with all the electrons."}, "notes": ["A Bader charge is not an oxidation state: in a salt it's usually smaller, and in an alloy it also counts how the atoms share the space.", "Our own script averages the atoms' charges, and gives any maximum of the density on a bond between two like atoms of a non-metal or metalloid to those atoms.", "The remaining notes are on the crystal's structure and ground state.", "r²SCAN can choose the wrong magnetic order, or give one to a crystal that really has none."], "caution": "The crystal's structure or ground state is in some doubt; see the notes after the results.", "structure": {"cell": {"a": 6.895, "c": 9.88}, "sites": [["Ge", "2a", 0, 0, 0], ["V", "8i", 0.2123, 0, 0.3899], ["S", "8i", 0.2524, 0, 0.6258], ["S", "8i", 0.2677, 0, 0.1344]], "relaxed_in": "r²SCAN", "starting_structure": "a calculated one from the Materials Project"}, "values": {"mean_charges_e": {"Ge": 1.36, "V": 1.48, "S": -0.91}, "mean_basin_volumes_Å3": {"Ge": 14.0, "V": 9.4, "S": 22.9}}, "ground_state": {"method": "r²SCAN", "program": "our DFT code", "energy_above_hull_meV_per_atom": 4, "magnetic_order": "antiferromagnetic"}, "notes_on_the_results": {"notes": ["The remaining notes are on the crystal's structure and ground state.", "The crystal's structure is within 0.1 Å of space group F-43m.", "The crystal's relaxation began in space group Imm2 with 13 atoms in the primitive cell, and didn't keep that symmetry, though it ended within 0.03 Å of some that it had lacked.", "The starting and relaxed structures are both distorted forms of one more symmetric crystal, but about different axes of it. The given structure, and any values by direction, are those of one domain of that distortion. A mixture of domains, or warmth, could average the distortion out.", "Calculated moments can open a gap as narrow as this crystal's in one that is really a metal, as r²SCAN's do in TaSe₂, though a real gap may also be wider."]}, "run_times": {"this_property": ["Our DFT code, r²SCAN single point with Bader charges (26 atoms, 96 k-points, spin-polarised): 86 s on 16 vCPUs (AMD EPYC)."]}}